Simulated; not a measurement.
{"formula": "MgZn2SeO6", "space_group": "C2/c", "property": "electric field gradients and quadrupole couplings", "method": {"name": "r²SCAN", "program": "dft", "known_error": "In our tests on 74 crystals, 83 quadrupole couplings of various elements lay typically 10% from the measured ones, and within 25% four times in five, though small ones can be far off."}, "notes": ["The gradients are for atoms at rest. Vzz is the tensor's principal value of largest size. A coupling is the size of eQVzz/h, for the isotope's tabulated quadrupole moment Q (Stone, IAEA, INDC(NDS)-0833, 2021). A site's number counts its element's sites in the structure's order.", "The remaining notes are on the crystal's structure and ground state.", "The gap of an oxide of Zn, Cd, In or tetravalent Sn in r²SCAN is often half the real one."], "caution": "Some of these results are doubtful; see the notes after them.", "values": {"sites": {"Mg": {"Vzz_1e21_V_per_m2": 1.55, "asymmetry": 0.28, "isotope": "25Mg", "quadrupole_coupling_size_MHz": 7.48, "highest_NQR_line_MHz": 2.21}, "Zn": {"Vzz_1e21_V_per_m2": 3.18, "asymmetry": 0.93, "Vzz_axis": "at 72° to its shortest bond (to O)", "isotope": "67Zn", "quadrupole_coupling_size_MHz": 9.37, "highest_NQR_line_MHz": 2.51}, "Se": {"Vzz_1e21_V_per_m2": -4.68, "asymmetry": 0.08}, "O1": {"Vzz_1e21_V_per_m2": 16.7, "asymmetry": 0.38, "isotope": "17O", "quadrupole_coupling_size_MHz": 10.3, "highest_NQR_line_MHz": 3.02}, "O2": {"Vzz_1e21_V_per_m2": 13.0, "asymmetry": 0.36, "isotope": "17O", "quadrupole_coupling_size_MHz": 8.06, "highest_NQR_line_MHz": 2.36}, "O3": {"Vzz_1e21_V_per_m2": 16.0, "asymmetry": 0.61, "isotope": "17O", "quadrupole_coupling_size_MHz": 9.89, "highest_NQR_line_MHz": 2.79}}}, "structure": {"cell": {"a": 9.366, "b": 8.776, "c": 5.181, "beta": 96.34}, "sites": [["Mg", "4e", 0, 0.0852, 0.25], ["Zn", "8f", 0.1819, 0.4014, 0.2884], ["Se", "4e", 0, 0.74, 0.25], ["O", "8f", 0.1013, 0.2454, 0.059], ["O", "8f", 0.1094, 0.1019, 0.6278], ["O", "8f", 0.1204, 0.3985, 0.6408]], "relaxed_in": "r²SCAN", "starting_structure": "a calculated one from the Alexandria database"}, "ground_state": {"method": "r²SCAN", "program": "dft", "energy_above_hull_meV_per_atom": 79, "magnetic_order": "none"}, "notes_on_the_results": {"notes": ["Where the asymmetry is near 1, Vzz's sign and axis say little."]}, "run_times": {"this_property": ["r²SCAN single point with electric field gradients (20 atoms, 180 k-points): 5 s on 16 vCPUs (AMD EPYC)."]}}